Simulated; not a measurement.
{"film": "amorphous silicon oxycarbide with 9% C and no H", "guest": "Co", "charge": "+1", "method": "Plane-wave PAW DFT in our DFT code, at Γ, in fixed periodic cells with one added atom of the guest. Many starts were proposed by a learned potential, and r²SCAN found every structure here, with a cutoff of 330 eV, coarse grids and a held total spin. Energies are single points at those structures, with a free spin and the program's search for lower electronic states, in r²SCAN, r²SCAN+rVV10 and PBEsol at 570 eV, and in HSE06 and DD-PBE0 at 510 eV. (The cutoffs are smooth, and the program's warnings quote their upper ends, 10% higher.) Another method may prefer another site, spin or path than r²SCAN's. DD-PBE0 is PBE0 with 1/ε∞ of exact exchange, here 0.39. A full shell with a wide gap was tested for a magnetic state only in r²SCAN. There is no spin–orbit coupling, and no thermal or zero-point term. A cell's highest filled and lowest empty Kohn–Sham levels are given where they lie at the guest, shifted for its images, which can put them outside the gap.", "cells": "The film is modelled by 5 periodic cells, with no surface, which were chosen from 12 for a low energy and a wide gap. Each was built from chosen groups, with no dangling bond, by Wooten, Winer and Weaire's bond switching on our own rough springs, at a chosen 2.3 g/cm³, so its chemistry is assumed, and a deposited film has more defects. The learned potential PET-MAD-S 1.6 then relaxed each, with or without a brief anneal, and kept whichever of 50 or more local disturbances lowered it, and r²SCAN+rVV10 relaxed it to zero stress. This record uses 3 of them.", "check_against_measurements": "This film and charge haven't been checked. In the method's main check, which it missed, singly charged ions' barriers in SiO₂ and As₂Se₃ were about a quarter too low. Six looser comparisons were from 56% too low to 31% too high, and four disputed or doubtful measurements were missed by factors of 2 to 9.", "known_errors": "Cells' barriers scatter by a median 21% of their mean. A missed chain leaves a barrier too high, and a missed site too low. Searched twice as hard from another seed, 11 barriers under 2.8 eV moved by a mean of 7% (37% at worst). Higher ones are usually too high: 11 moved by a mean of 12% (39% at worst), mostly downwards. The RPA, at r²SCAN's structures, differed from 113 full shells' barriers by a mean of 4%, and VASP's r²SCAN from 14 barriers by 1%. In cells four times as large, 9 barriers at charge +1 moved by a mean of 1.4%, and 3 other saddles weren't found again. Real films have rarer and deeper traps, and other defects, than a few small cells do.", "film_alone": {"atoms_in_a_cell": {"Si": 42, "C": 10, "O": 64}, "density_g_per_cm3": 2.38, "r²SCAN_permittivity_at_Γ_as_a_median_of_three_cells": {"static": 4.67, "optical": 2.57}, "gap_at_Γ_eV": {"r²SCAN": 5.34, "r²SCAN+rVV10": 5.29, "PBEsol": 4.69, "HSE06": 6.15, "DD-PBE0": 8.11}}, "definitions": "A cell's barrier is the highest top on the lowest chain of hops found that takes the guest from its lowest site to a site at least 10 Å away, and counts from the lowest site. The search, in r²SCAN, pulled the guest from the low sites in many directions, ran elastic bands between some of them, converged the saddles that mattered, and relaxed to both sides of each. The other methods were run only at the first site and r²SCAN's one or two highest tops, so they can miss their own highest. It's that atom's own barrier, with no field and no other defect. The charge is the whole cell's, and the barrier has no correction for its images. The film's strain energy is that of its atoms as they stand, with the guest taken away, over the untouched film. Its lasting change compares the last site with the first, each emptied and relaxed. Two of the film's atoms count as bonded up to 0.33 Å over their covalent radii's sum, unless both are Si, Ge, B or P and they share two or more N, O or C neighbours. A bond is listed as broken or made only if their distance also changes by over 0.5 Å, and a metal's contacts with metals, Si or Ge aren't listed.", "this_charge's_mean_energy_over_the_stablest_at_mid-gap_eV": {"r²SCAN": 0.18, "HSE06": 0.0}, "mean_barrier_eV": {"r²SCAN": 1.18, "r²SCAN+rVV10": 1.2, "PBEsol": 1.21, "HSE06": 1.05, "DD-PBE0": 1.06}, "methods_spread_percent_of_r²SCAN's": 14, "methods_agree_on_the_cells'_order": true, "rates": {"about": "log₁₀ of the rate a second of such a move, from each method's mean barrier, with an assumed prefactor of 10¹³ a second, no field, and the film and the charge unchanged. An error of 0.2 eV is 1.5 powers of ten at 400 °C.", "100 °C": {"r²SCAN": -2.9, "r²SCAN+rVV10": -3.2, "PBEsol": -3.3, "HSE06": -1.2, "DD-PBE0": -1.3, "r²SCAN's_slowest_and_fastest_cells": [-5.8, -0.4]}, "400 °C": {"r²SCAN": 4.2, "r²SCAN+rVV10": 4.0, "PBEsol": 3.9, "HSE06": 5.1, "DD-PBE0": 5.1, "r²SCAN's_slowest_and_fastest_cells": [2.6, 5.6]}}, "by_cell": {"cell 1": {"search": "267 pulls and 21 bands met 74 sites and 29 converged saddles, in 7,595 force calls, of which the last 3,924 gained little or nothing.", "barrier_eV": {"r²SCAN": 1.16, "r²SCAN+rVV10": 1.18, "PBEsol": 1.28, "HSE06": 1.05, "DD-PBE0": 1.06}, "r²SCAN": {"lowest_site": {"film's_bonds_changed": "none", "neighbours_Å": "O 2.08, O 2.09, O 2.18, O 2.20", "guest's_Bader_charge_e": 0.85, "cell's_moment_μB": 2.0, "guest's_Hirshfeld_moment_μB": 1.93, "highest_filled_level": {"over_the_film's_valence_edge_eV": 2.3, "share_on_the_guest": 0.9}, "film's_strain_energy_eV": 0.37, "atoms_within_3.6_Å_of_the_guest_xyz": "O -2.00 0.54 -0.12; O -0.30 -2.07 -0.04; O 0.74 0.31 2.03; O 0.71 1.95 -0.72; Si -2.85 -0.32 1.03; Si 0.15 -2.71 1.42; Si -0.51 -0.09 3.06; Si 2.37 0.57 2.11; Si -1.75 -2.76 -0.52; O -1.41 2.08 -2.16; Si 2.19 2.48 -0.25; O -2.19 -1.79 -1.75; O 2.66 1.74 1.07; Si -2.70 1.54 -1.28; Si -0.17 3.01 -1.66; C -2.28 0.42 2.58; O 3.11 -0.75 1.59"}, "highest_top": {"distance_from_the_lowest_site_Å": 8.3, "film's_bonds_changed_since_then": "none", "neighbours_Å": "O 2.12, O 2.15, O 2.25", "guest's_Bader_charge_e": 0.83, "cell's_moment_μB": 2.0, "guest's_Hirshfeld_moment_μB": 1.93, "highest_filled_level": {"over_the_film's_valence_edge_eV": 2.04, "share_on_the_guest": 0.94}, "lowest_empty_level": {"over_the_film's_valence_edge_eV": 3.81, "share_on_the_guest": 0.53}, "film's_strain_energy_eV": 0.52, "atoms_within_3.6_Å_of_the_guest_xyz": "O -0.03 0.07 -2.12; O 1.07 1.39 1.24; O 2.14 0.11 -0.67; Si 1.56 0.55 -2.14; Si 2.60 0.99 0.66; O 0.25 -2.78 1.16; Si 0.41 1.28 2.74; O -1.10 1.65 2.43; O 0.54 -0.28 3.18; Si -0.98 -0.86 -3.11; O -2.29 -1.19 -2.20; O -1.17 -3.06 -1.08; O 1.64 2.17 -2.13; O 0.19 3.45 -0.29"}, "hops": [{"top_eV": 1.12, "neighbours_at_the_top_Å": "O 2.10, O 2.10, C 2.43, Si 2.43", "next_site_eV": 0.55, "neighbours_there_Å": "O 2.06, O 2.08, Si 2.24, C 2.31, C 2.40", "guest_moves_Å": 4.7, "film's_largest_move_Å": 0.2, "lesser_sites_passed": 1}, {"top_eV": 0.81, "neighbours_at_the_top_Å": "C 2.21, O 2.21, Si 2.39, O 2.40", "next_site_eV": 0.28, "neighbours_there_Å": "O 2.04, O 2.11, O 2.17, C 2.29, Si 2.33", "guest_moves_Å": 1.5, "film's_largest_move_Å": 0.2}, {"top_eV": 1.03, "neighbours_at_the_top_Å": "O 1.89, O 1.93, O 2.01", "next_site_eV": 0.33, "neighbours_there_Å": "O 1.94, O 1.97, O 2.14", "guest_moves_Å": 3.0, "film's_largest_move_Å": 0.1, "lesser_sites_passed": 1}, {"top_eV": 1.16, "neighbours_at_the_top_Å": "O 2.12, O 2.15, O 2.25", "next_site_eV": 0.55, "neighbours_there_Å": "O 1.97, O 2.01, O 2.23", "guest_moves_Å": 4.2, "film's_largest_move_Å": 0.1, "lesser_sites_passed": 2}, {"top_eV": 0.99, "neighbours_at_the_top_Å": "O 1.96, O 1.99, O 2.15, O 2.22, Si 2.27", "next_site_eV": 0.2, "neighbours_there_Å": "O 2.08, O 2.16, O 2.17", "guest_moves_Å": 4.2, "film's_largest_move_Å": 0.1, "lesser_sites_passed": 2}, {"top_eV": 0.57, "top_is": "a site with next to no barrier beside it", "neighbours_at_the_top_Å": "O 2.04, O 2.11, O 2.34", "next_site_eV": 0.57, "neighbours_there_Å": "O 2.04, O 2.11, O 2.34", "guest_moves_Å": 1.2, "film's_largest_move_Å": 0.1}], "film's_bonds_changed_at_the_end": "none", "lasting_change_in_the_film_eV": 0.0}}, "cell 2": {"search": "220 pulls and 25 bands met 59 sites and 14 converged saddles, in 6,500 force calls, of which the last 3,778 gained little or nothing.", "barrier_eV": {"r²SCAN": 0.99, "r²SCAN+rVV10": 1.01, "PBEsol": 1.1, "HSE06": 0.89, "DD-PBE0": 0.93}, "r²SCAN": {"lowest_site": {"film's_bonds_changed": "none", "neighbours_Å": "O 1.92, O 2.05, O 2.12", "guest's_Bader_charge_e": 0.8, "cell's_moment_μB": 2.0, "guest's_Hirshfeld_moment_μB": 1.94, "highest_filled_level": {"over_the_film's_valence_edge_eV": 1.24, "share_on_the_guest": 0.93}, "lowest_empty_level": {"over_the_film's_valence_edge_eV": 3.99, "share_on_the_guest": 0.89}, "film's_strain_energy_eV": 0.56, "atoms_within_3.6_Å_of_the_guest_xyz": "O 1.39 0.91 0.97; O -2.05 -0.06 -0.04; O -0.55 -2.04 -0.09; Si -2.13 -1.73 0.32; Si 0.61 1.51 2.33; Si 2.97 0.43 1.35; Si 0.20 -3.28 0.75; Si -3.14 1.14 0.51; O -0.12 2.87 1.88; C -0.40 0.40 3.43; O 3.49 -0.06 -0.09; Si -0.82 -1.42 3.16"}, "highest_top": {"distance_from_the_lowest_site_Å": 2.4, "film's_bonds_changed_since_then": "none", "neighbours_Å": "O 2.10, O 2.40, O 2.43, Si 2.66", "guest's_Bader_charge_e": 0.85, "cell's_moment_μB": 2.0, "guest's_Hirshfeld_moment_μB": 1.97, "highest_filled_level": {"over_the_film's_valence_edge_eV": 1.2, "share_on_the_guest": 0.93}, "lowest_empty_level": {"over_the_film's_valence_edge_eV": 3.3, "share_on_the_guest": 0.54}, "film's_strain_energy_eV": 0.55, "atoms_within_3.6_Å_of_the_guest_xyz": "O 0.60 0.56 1.94; O -1.09 -2.07 0.50; O -1.10 1.21 -1.80; Si -2.23 -0.97 1.08; O -2.68 -0.07 -0.19; Si -0.71 1.45 2.48; O 2.31 -1.25 1.44; O -0.79 2.64 1.38; Si 1.52 -0.60 2.71; Si -2.65 0.52 -1.69; C -1.94 0.10 2.59"}, "hops": [{"top_eV": 0.99, "neighbours_at_the_top_Å": "O 2.10, O 2.40, O 2.43, Si 2.66", "next_site_eV": 0.44, "neighbours_there_Å": "O 1.88, O 1.88", "guest_moves_Å": 4.5, "film's_largest_move_Å": 0.1, "lesser_sites_passed": 1}, {"top_eV": 0.72, "neighbours_at_the_top_Å": "O 2.01, O 2.03, O 2.12", "next_site_eV": 0.59, "neighbours_there_Å": "O 1.99, O 2.07, O 2.19", "guest_moves_Å": 1.5, "film's_largest_move_Å": 0.2, "lesser_sites_passed": 1}, {"top_eV": 0.8, "neighbours_at_the_top_Å": "O 2.23, O 2.26, O 2.31, O 2.39", "next_site_eV": 0.56, "neighbours_there_Å": "O 2.13, O 2.19, O 2.22, O 2.26", "guest_moves_Å": 2.5, "film's_largest_move_Å": 0.2, "lesser_sites_passed": 1}, {"top_eV": 0.75, "neighbours_at_the_top_Å": "O 1.96, O 1.98, O 2.19", "next_site_eV": 0.27, "neighbours_there_Å": "O 1.99, O 2.07, O 2.15", "guest_moves_Å": 2.7, "film's_largest_move_Å": 0.2}, {"top_eV": 0.96, "neighbours_at_the_top_Å": "O 2.12, O 2.16", "next_site_eV": 0.29, "neighbours_there_Å": "O 2.14, O 2.21, O 2.26, O 2.29", "guest_moves_Å": 5.2, "film's_largest_move_Å": 0.2, "lesser_sites_passed": 3}, {"top_eV": 0.83, "neighbours_at_the_top_Å": "O 2.01, O 2.04, O 2.20", "next_site_eV": 0.69, "neighbours_there_Å": "O 2.13, O 2.14, C 2.30, O 2.30, Si 2.46", "guest_moves_Å": 2.5, "film's_largest_move_Å": 0.2}], "film's_bonds_changed_at_the_end": "none", "lasting_change_in_the_film_eV": 0.0}}, "cell 3": {"search": "10 paths that a learned potential proposed, 780 pulls (16 of them drawing together atoms of the film that had lost a bond) and 82 bands met 121 sites and 46 converged saddles, in 18,461 force calls, until nothing was left to try. It had gone on from a lower site that was found after it first ended.", "barrier_eV": {"r²SCAN": 1.39, "r²SCAN+rVV10": 1.4, "PBEsol": 1.25, "HSE06": 1.21, "DD-PBE0": 1.2}, "r²SCAN": {"lowest_site": {"film's_bonds_changed": {"broken": {"Si–O": 1}, "made": {"Si–O": 1}}, "neighbours_Å": "O 1.87, O 2.00, O 2.25", "guest's_Bader_charge_e": 0.81, "cell's_moment_μB": 2.0, "guest's_Hirshfeld_moment_μB": 1.93, "highest_filled_level": {"over_the_film's_valence_edge_eV": 2.54, "share_on_the_guest": 0.89}, "film's_strain_energy_eV": 1.36, "atoms_within_3.6_Å_of_the_guest_xyz": "O -0.97 -1.57 -0.32; O 0.98 1.70 0.36; O -0.62 0.49 -2.11; O -0.32 -0.92 2.61; Si -0.09 2.96 0.03; O 1.13 -2.56 1.06; Si 2.43 1.67 1.24; Si -2.38 -2.15 -0.09; O 1.10 -1.26 -2.77; Si -1.64 1.76 -2.16; Si -0.36 -0.71 -3.17; O -0.85 2.90 -1.36; O 2.44 0.39 2.22; Si 0.55 -2.33 2.55; O -0.28 1.86 3.00; O -1.29 3.15 1.11"}, "highest_top": {"distance_from_the_lowest_site_Å": 1.0, "film's_bonds_changed_since_then": "none", "neighbours_Å": "O 2.08, O 2.16, O 2.22, O 2.37", "guest's_Bader_charge_e": 0.83, "cell's_moment_μB": 2.0, "guest's_Hirshfeld_moment_μB": 1.91, "highest_filled_level": {"over_the_film's_valence_edge_eV": 2.67, "share_on_the_guest": 0.93}, "film's_strain_energy_eV": 1.73, "atoms_within_3.6_Å_of_the_guest_xyz": "O -1.51 -1.21 -0.75; O 0.74 -1.50 1.37; O -0.82 1.30 -1.60; O 0.93 -0.33 -2.15; Si -0.44 0.27 -2.81; O 1.01 2.69 0.78; Si -2.70 -1.39 0.26; O -0.51 0.05 3.04; O 1.73 -2.50 -0.80; Si 0.35 -1.34 2.97; Si 1.80 -2.66 0.80; Si 1.90 -1.64 -2.15; O -3.49 0.01 0.54; O -1.49 -0.90 -3.10; Si -1.67 2.70 -1.68"}, "hops": [{"top_eV": 1.39, "neighbours_at_the_top_Å": "O 2.08, O 2.16, O 2.22, O 2.37", "next_site_eV": 0.54, "neighbours_there_Å": "O 2.06, O 2.07, O 2.20", "guest_moves_Å": 4.1, "film's_largest_move_Å": 2.4, "lesser_sites_passed": 2}, {"top_eV": 1.23, "neighbours_at_the_top_Å": "O 2.04, O 2.06", "next_site_eV": 0.88, "neighbours_there_Å": "O 2.08, O 2.16, O 2.17", "guest_moves_Å": 5.5, "film's_largest_move_Å": 0.2, "lesser_sites_passed": 2}, {"top_eV": 1.07, "neighbours_at_the_top_Å": "O 1.94, O 1.95", "next_site_eV": 0.81, "neighbours_there_Å": "C 2.17, O 2.21, O 2.21, O 2.26, Si 2.39", "guest_moves_Å": 2.1, "film's_largest_move_Å": 0.2}, {"top_eV": 1.16, "neighbours_at_the_top_Å": "O 2.09, O 2.10", "next_site_eV": 0.78, "neighbours_there_Å": "O 2.05, O 2.14, O 2.16, O 2.17", "guest_moves_Å": 2.7, "film's_largest_move_Å": 0.2, "lesser_sites_passed": 1}], "film's_bonds_changed_at_the_end": {"broken": {"Si–O": 1}, "made": {"Si–O": 1}}, "lasting_change_in_the_film_eV": -0.89}}}, "run_times": ["further relaxations at one charge, in r²SCAN at the searches' cutoff, in our DFT code, 3 runs (117 atoms): 166 to 205 s each on one H100.", "a stretch of the search for hops, in r²SCAN at the searches' cutoff, in our DFT code, 6 runs (117 atoms): 1,305 to 3,271 s each on one H100.", "bands that could complete a lower chain, in r²SCAN at the searches' cutoff, in our DFT code, 3 runs (117 atoms): 95 to 185 s each on one H100.", "single points in r²SCAN, with the search for lower states, in our DFT code, 11 runs (116 to 117 atoms): 43 to 2,021 s each on 8 vCPUs (AMD EPYC, AMD EPYC 9755, Intel Xeon).", "single points in r²SCAN, then r²SCAN+rVV10, then PBEsol, with the search for lower states, in our DFT code, 9 runs (117 atoms): 225 to 2,532 s each on 8 vCPUs (AMD EPYC, AMD EPYC 9755, Intel Xeon).", "single points in HSE06, then DD-PBE0, with the search for lower states, in our DFT code, 9 runs (117 atoms): 43 to 72 s each on one H100.", "relaxations of the film with the guest taken out, in r²SCAN at the searches' cutoff, in our DFT code, 4 runs (116 atoms): 127 to 921 s each on 4 vCPUs (AMD EPYC, AMD EPYC 9755, Intel Xeon).", "searches for saddles and their ends with a learned potential, and not DFT, 2 runs (117 atoms): 244 to 333 s each on one shared H100.", "saddles from proposed paths, in r²SCAN at the searches' cutoff, in our DFT code (117 atoms): 389 s on one H100."]}